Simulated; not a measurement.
{"formula": "Ca2CoGa6", "space_group": "P-3m1", "property": "electric field gradients and quadrupole couplings", "method": {"name": "r²SCAN", "program": "dft", "known_error": "In our tests on 74 crystals, none a known magnet or with a U, 83 quadrupole couplings lay typically 10% from the measured ones, but small ones can be far off, and in four salts with nearly degenerate d orbitals Fe's Mössbauer splittings were mostly 1.6 to 3 times too large."}, "notes": ["The gradients are for atoms at rest. Vzz is the tensor's principal value of largest size. A coupling is the size of eQVzz/h, for the isotope's tabulated quadrupole moment Q (Stone, IAEA, INDC(NDS)-0833, 2021).", "The gradients are those of the magnetic state, whose order, uneven filling of the orbitals or slight distortion can give a site a gradient or an asymmetry that the structure's symmetry forbids. Where it makes a site's atoms differ, the largest is given. An NQR line leaves out the hyperfine field of that order, which would split it.", "The remaining notes are on the crystal's structure and ground state.", "r²SCAN puts the magnetic metals Cr, Fe and Co too low in energy beside many of their compounds, so one that has been made can seem unstable, most of all where that element is among its competing phases.", "r²SCAN can give a metal moments that are too large, or that the real one lacks, and can choose the wrong order."], "caution": "Some of these results are doubtful; see the notes after them.", "values": {"sites": {"Ca": {"Vzz_1e21_V_per_m2": 1.25, "asymmetry": 0.0, "isotope": "43Ca", "quadrupole_coupling_size_MHz": 1.24, "highest_NQR_line_MHz": 0.265}, "Co": {"Vzz_1e21_V_per_m2": -2.75, "asymmetry": 0.0, "isotope": "59Co", "quadrupole_coupling_size_MHz": 28.0, "highest_NQR_line_MHz": 5.99}, "Ga": {"Vzz_1e21_V_per_m2": -5.99, "asymmetry": 0.2, "Vzz_axis": "at 35° to its shortest bond (to Co)", "isotope": "69Ga", "quadrupole_coupling_size_MHz": 24.8, "highest_NQR_line_MHz": 12.5}}}, "structure": {"cell": {"a": 5.77, "c": 5.693}, "sites": [["Ca", "2d", "1/3", "2/3", 0.1505], ["Co", "1a", 0, 0, 0], ["Ga", "6i", 0.1688, 0.8312, 0.6812]], "relaxed_in": "r²SCAN", "starting_structure": "a calculated one from the Alexandria database"}, "ground_state": {"method": "r²SCAN", "program": "dft", "energy_above_hull_meV_per_atom": 111, "magnetic_order": "antiferromagnetic"}, "notes_on_the_results": {"notes": ["By Löwdin's projections, Ga's p orbital along the axis of Vzz holds 0.82 electrons, and the two across it 0.68 each on average. These counts move charge from anions to cations, so they compare only between sites with like neighbours, and to about 0.03 electron. In our tests an imbalance of under 0.2 electron followed the gradient poorly.", "At Ca and Co, a coarser mesh of k-points may change the gradient by up to a quarter, or by 0.04 × 10²¹ V/m² where it is small."]}, "run_times": {"this_property": ["r²SCAN single point with electric field gradients, 2 runs (18 atoms, spin-polarised): 31 s (375 k-points) and 60 s (726 k-points) on 16 vCPUs (AMD EPYC).", "r²SCAN single point (18 atoms, 500 k-points, spin-polarised): 42 s on 16 vCPUs (AMD EPYC).", "Together these used 35 vCPU-minutes."]}}